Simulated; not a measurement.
{"film": "amorphous SiBCN with 8% H", "gas": "H₂", "bond": "B–C", "reaction": "B–C + H₂ → B–H + H–C", "method": "Plane-wave PAW DFT in VASP 6.6.1, at Γ, in fixed periodic cells with one molecule and no spin. The learned potential PET-MAD, with D3(BJ), proposed paths from each bond's roomiest sides, chose the bonds that DFT repeats, and chose the optimiser's steps. r²SCAN+rVV10 converged every minimum and saddle on its own forces at 400 eV, and relaxed down both sides of each saddle. Vibrations, and the energies that an outcome or a doubt quotes, are also at those settings. The other energies are single points at those structures, at 600 eV and with harder PAW datasets for most non-metals, in r²SCAN+rVV10, r²SCAN, rev-vdW-DF2 and PBE0-D3(BJ), of which the last three may prefer other structures. The top and the products were also tried as a triplet and with opposed spins, in r²SCAN+rVV10.", "cells": "The film is modelled by 5 periodic cells, with no surface, which were chosen from 12 for a low energy and a wide gap. Each was built from chosen groups, with no dangling bond, by Wooten, Winer and Weaire's bond switching on our own rough springs, at a chosen 2.3 g/cm³, so its chemistry is assumed, and a deposited film has more defects. The learned potential PET-MAD-S 1.6 then relaxed each, with or without a brief anneal, and kept whichever of 20 or more local disturbances lowered it, and r²SCAN+rVV10 relaxed it to zero stress. Relaxing them broke a few bonds in four of the five, so their gaps and their easiest reactions may be those of defects. This record uses 3 of them, with their atoms relaxed again in VASP.", "atoms_in_a_cell": {"Si": 28, "B": 24, "N": 54, "C": 8, "H": 10}, "check_against_measurements": "These reactions missed our check against the literature, which is thin, and covers only H₂O and H₂ at Si–O, Ge–O, Si–Si and Si–N. With zero-point energies, r²SCAN+rVV10's lowest energies of reaction were 0.5 to 1.6 eV under four measured enthalpies, in silica, a sodium silicate and amorphous silicon, with one sign right. That mean error of 1.1 eV, or 530% of their size, misses both our first mark of 35% and the looser 0.3 eV that replaced it. Looking afterwards, we found each measured value between our lowest and typical ones, so these quickly made cells' most strained bonds are probably weaker than those that such measurements see. Only two of three measured orders were right, as H₂ came out harder to free from silicon than from its nitride. Two barriers met their mark of 25% on average, which says little: H₂'s release from silicon was 36% too high, and SiO₂'s typical barrier for H₂O matched a value that a model only extrapolates from the growth of cracks.", "known_errors": "In 14 such reactions of small molecules, all four functionals put the top too low against CCSD(T), by 0.16 to 0.23 eV on average (12 to 18%). So their agreement doesn't bound the error, and a rate may be 10³ to 10⁴ times too high at 25 °C, though tunnelling would raise the true one. Their energies of reaction were 0.03 to 0.05 eV off (4 to 8%). At 26 bonds in films, none of them a sulphide or selenide, our second DFT code agreed in r²SCAN+rVV10 to about 0.01 eV (1 to 2%). So did a 2×2×2 mesh, but for In₂O₃ and silicon's Si–Si, where it was 0.05 to 0.08 eV higher (3 to 13%). The search can miss the molecule's lowest pose near a bond, which leaves a barrier too low. The rest is by the learned potential. In a cell twice as wide, tops moved by 0.05 eV on average (3%) and products by 0.08 eV (13%), mostly down. The choice of random bonds leaves a typical value unsure by about 0.2 eV (11% of a top, and 27% of an energy of reaction), and a lowest value depends on these cells' few most strained bonds. In eight cases of silicon's compounds with no metal, a search with twice the effort moved no lowest or median top or energy of reaction by over 0.07 eV (7% of their mean size).", "definitions": "The molecule H–Y splits across one of the film's bonds M–X, to give M–Y and X–H. Here M is B, X is C, and Y is the molecule's other H. Energies over the free gas include the strain of making room in a cell of fixed volume, which a surface would spare, and which can outweigh the bonds' own energies in a dense film or for a large molecule. The molecule reacts alone, inside the film. A second molecule, a surface, a charge or a radical can lower the barrier greatly. Other reactions, as where H goes to an atom that isn't bonded to M, weren't searched, and may be easier or end lower. These products too may lie lower once they have moved further apart. The top is the path's highest saddle, and the barrier counts from the lowest minimum found before it, which is usually the intact molecule near the bond or bound to M. Its way through the film to that minimum isn't included, and may be the slower step. The potential also proposed other forms of the molecule and of the products near the path's two ends, and the ways between those and the path weren't followed. The energy of reaction is that of the products' lowest form found. Where the film relaxed lower once the gas was taken away, energies count from that. Rates are for one bond, by harmonic transition-state theory, with no tunnelling or back reaction. Only the molecule, M, X and X's own H vibrate, none more softly than 60 cm⁻¹. A prefactor goes with the barrier as given, and so holds the zero-point term. The rate at 1 bar is the rate once there times the chance that a molecule is there, in equilibrium with an ideal gas, and free energies have each gas at 1 bar. The film needn't last at these temperatures.", "search": "The cells have 42 such bonds. The potential searched 24 at random, and 17 more whose tops or products were their cell's lowest in a quicker look at the rest. At the random ones it found a saddle at 21, products that didn't last at 1, other bonds reacting too or instead at 1 and the molecule splitting at another bond first at 1. Those counts aren't DFT's.", "summary_eV": {"the lowest top over the free gas": {"r²SCAN+rVV10": 0.45, "r²SCAN": 0.55, "rev-vdW-DF2": 0.54, "PBE0-D3(BJ)": 0.3}, "the barrier at the bond with the lowest top": {"r²SCAN+rVV10": 0.61, "r²SCAN": 0.6, "rev-vdW-DF2": 0.73, "PBE0-D3(BJ)": 0.47}, "the lowest energy of reaction": {"r²SCAN+rVV10": -1.26, "r²SCAN": -1.16, "rev-vdW-DF2": -1.32, "PBE0-D3(BJ)": -1.52, "note": "M and X stay bonded."}, "a typical top over the free gas": {"r²SCAN+rVV10": 2.03, "r²SCAN": 2.14, "rev-vdW-DF2": 2.04, "PBE0-D3(BJ)": 1.95, "note": "It's over 3 bonds."}, "a typical barrier": {"r²SCAN+rVV10": 2.0, "r²SCAN": 2.0, "rev-vdW-DF2": 2.0, "PBE0-D3(BJ)": 1.98, "note": "It's over 3 bonds."}, "a typical energy of reaction": {"r²SCAN+rVV10": 0.45, "r²SCAN": 0.54, "rev-vdW-DF2": 0.55, "PBE0-D3(BJ)": 0.38, "note": "It's over 3 bonds."}}, "methods_agree_on": {"the sign of the lowest energy of reaction": true, "the sign of a typical energy of reaction": true, "the order of the bonds' tops": true, "the order of their energies of reaction": true}, "bonds": [{"cell": 1, "atoms_M_and_X": [40, 104], "chosen_for": "low products", "outcome": "The path has one saddle. M and X stay bonded in the products.", "over_the_free_gas_and_the_bare_film_eV": {"before the top": {"r²SCAN+rVV10": -0.19, "r²SCAN": -0.08, "rev-vdW-DF2": -0.2, "PBE0-D3(BJ)": -0.21}, "top": {"r²SCAN+rVV10": 1.24, "r²SCAN": 1.34, "rev-vdW-DF2": 1.18, "PBE0-D3(BJ)": 1.2}, "products": {"r²SCAN+rVV10": -1.26, "r²SCAN": -1.16, "rev-vdW-DF2": -1.32, "PBE0-D3(BJ)": -1.52}}, "barrier_eV": {"r²SCAN+rVV10": 1.43, "r²SCAN": 1.42, "rev-vdW-DF2": 1.38, "PBE0-D3(BJ)": 1.41}, "r²SCAN+rVV10": {"zero-point_energies_to_add_eV": {"before the top": 0.05, "top": 0.11, "products": 0.3}, "top's_imaginary_wavenumber_with_the_rest_of_the_film_held_per_cm": 1242, "bare_film": {"M's_neighbours_Å": "N 1.34, C 1.42", "X's_neighbours_Å": "B 1.42, Si 1.77, Si 1.87", "angles_at_X_from_M_degrees": [117, 125], "distances_Å": {"M–X": 1.42}, "Bader_charges": {"M": 2.06, "X": -2.62}, "gap_at_Γ_eV": {"r²SCAN+rVV10": 2.67, "PBE0-D3(BJ)": 4.09}}, "before the top": {"distances_Å": {"M–X": 1.42, "M–Y": 3.56, "Y–H": 0.75, "X–H": 3.99}, "Bader_charges": {"M": 2.06, "X": -2.62, "Y": 0.03, "H": -0.04}, "Y's_neighbours_Å": "H 0.75", "gap_at_Γ_eV": {"r²SCAN+rVV10": 2.67, "PBE0-D3(BJ)": 4.09}}, "top": {"distances_Å": {"M–X": 1.49, "M–Y": 1.35, "Y–H": 1.06, "X–H": 1.57}, "Bader_charges": {"M": 2.06, "X": -2.37, "Y": -0.39, "H": 0.15}, "other_bonds_changed": {"made": {"B(M)–H(H)": 1}}, "gap_at_Γ_eV": {"r²SCAN+rVV10": 2.21, "PBE0-D3(BJ)": 3.62}}, "products": {"distances_Å": {"M–X": 1.62, "M–Y": 1.2, "Y–H": 3.2, "X–H": 1.11}, "Bader_charges": {"M": 2.05, "X": -2.03, "Y": -0.65, "H": 0.03}, "Y's_neighbours_Å": "B 1.20", "other_bonds_changed": {"made": {"B(M)–N": 1}}, "gap_at_Γ_eV": {"r²SCAN+rVV10": 3.0, "PBE0-D3(BJ)": 4.53}}, "atoms_about_M_at_the_top_Å": "B(M) 0.00 0.00 0.00; H(Y) -0.76 -1.03 -0.42; H(H) -1.24 -0.46 0.34; N 0.60 0.66 -1.09; C(X) -0.30 0.12 1.46; Si 1.94 0.31 -2.11; Si 0.50 2.24 -1.76; Si -0.41 -1.49 2.45; Si 0.03 1.48 2.64; N -0.47 -2.93 1.47; N 1.06 -1.52 3.30; H -1.41 -3.31 1.39; N -1.64 -1.28 3.61; N -1.20 1.66 3.81", "rates": {"25 °C": {"log10_prefactor_per_s": 10.3, "log10_rate_once_there_per_s": -13.8, "log10_rate_at_1_bar_per_s": -15.2, "its_range_over_the_methods": [-17.0, -14.3], "free_energy_of_reaction_eV": -0.65}, "400 °C": {"log10_prefactor_per_s": 10.2, "log10_rate_once_there_per_s": -0.4, "log10_rate_at_1_bar_per_s": -3.1, "its_range_over_the_methods": [-3.9, -2.7], "free_energy_of_reaction_eV": -0.12}, "900 °C": {"log10_prefactor_per_s": 10.1, "log10_rate_once_there_per_s": 3.9, "log10_rate_at_1_bar_per_s": 1.0, "its_range_over_the_methods": [0.5, 1.2], "free_energy_of_reaction_eV": 0.61}}}}, {"cell": 1, "atoms_M_and_X": [51, 103], "chosen_for": "being typical", "outcome": "The path has one saddle.", "over_the_free_gas_and_the_bare_film_eV": {"before the top": {"r²SCAN+rVV10": -0.12, "r²SCAN": -0.01, "rev-vdW-DF2": -0.09, "PBE0-D3(BJ)": -0.16}, "top": {"r²SCAN+rVV10": 2.06, "r²SCAN": 2.16, "rev-vdW-DF2": 2.06, "PBE0-D3(BJ)": 1.98}, "products": {"r²SCAN+rVV10": 1.11, "r²SCAN": 1.21, "rev-vdW-DF2": 1.11, "PBE0-D3(BJ)": 1.1}}, "barrier_eV": {"r²SCAN+rVV10": 2.18, "r²SCAN": 2.17, "rev-vdW-DF2": 2.15, "PBE0-D3(BJ)": 2.14}, "r²SCAN+rVV10": {"zero-point_energies_to_add_eV": {"before the top": 0.09, "top": 0.16, "products": 0.28}, "top's_imaginary_wavenumber_with_the_rest_of_the_film_held_per_cm": 906, "bare_film": {"M's_neighbours_Å": "N 1.43, N 1.44, C 1.55", "X's_neighbours_Å": "B 1.55, B 1.59, Si 1.82, Si 1.90", "angles_at_X_from_M_degrees": [99, 111, 118], "distances_Å": {"M–X": 1.55}, "Bader_charges": {"M": 2.18, "X": -2.74}, "gap_at_Γ_eV": {"r²SCAN+rVV10": 2.67, "PBE0-D3(BJ)": 4.09}}, "before the top": {"distances_Å": {"M–X": 1.55, "M–Y": 2.67, "Y–H": 0.75, "X–H": 3.21}, "Bader_charges": {"M": 2.18, "X": -2.74, "Y": -0.02, "H": 0.0}, "Y's_neighbours_Å": "H 0.75", "gap_at_Γ_eV": {"r²SCAN+rVV10": 2.69, "PBE0-D3(BJ)": 4.12}}, "top": {"distances_Å": {"M–X": 1.85, "M–Y": 1.3, "Y–H": 1.16, "X–H": 1.33}, "Bader_charges": {"M": 2.15, "X": -2.32, "Y": -0.47, "H": 0.07}, "other_bonds_changed": {"made": {"B(M)–H(H)": 1}}, "gap_at_Γ_eV": {"r²SCAN+rVV10": 2.67, "PBE0-D3(BJ)": 4.09}}, "products": {"distances_Å": {"M–X": 2.6, "M–Y": 1.2, "Y–H": 2.32, "X–H": 1.06}, "Bader_charges": {"M": 2.13, "X": -2.11, "Y": -0.62, "H": 0.0}, "Y's_neighbours_Å": "B 1.20", "gap_at_Γ_eV": {"r²SCAN+rVV10": 2.67, "PBE0-D3(BJ)": 4.09}}, "atoms_about_M_at_the_top_Å": "B(M) 0.00 0.00 0.00; H(H) -0.29 1.10 0.60; H(Y) 0.84 0.90 0.43; N 0.10 -1.18 0.85; N 0.02 -0.13 -1.47; C(X) -1.59 0.85 0.44; B 0.43 -1.38 -2.08; Si -0.62 -2.47 0.03; Si -0.31 1.27 -2.41; Si -0.69 -1.27 2.33; B -1.77 1.11 1.99; Si -1.60 2.48 -0.39; N -2.25 -1.96 -0.26; Si -2.98 -0.39 -0.07; N -0.25 2.72 -1.41; N -1.02 0.32 2.94; H 3.09 -0.18 1.14; N -1.72 3.69 0.76; N -2.90 1.89 2.43; N -3.15 2.97 -0.94", "rates": {"25 °C": {"log10_prefactor_per_s": 10.9, "log10_rate_once_there_per_s": -25.9, "log10_rate_at_1_bar_per_s": -30.0, "its_range_over_the_methods": [-31.8, -28.7], "free_energy_of_reaction_eV": 1.7}, "400 °C": {"log10_prefactor_per_s": 11.1, "log10_rate_once_there_per_s": -5.2, "log10_rate_at_1_bar_per_s": -9.8, "its_range_over_the_methods": [-10.6, -9.2], "free_energy_of_reaction_eV": 2.2}, "900 °C": {"log10_prefactor_per_s": 11.0, "log10_rate_once_there_per_s": 1.7, "log10_rate_at_1_bar_per_s": -2.9, "its_range_over_the_methods": [-3.4, -2.6], "free_energy_of_reaction_eV": 2.88}}}}, {"cell": 2, "atoms_M_and_X": [38, 100], "chosen_for": "being typical", "outcome": "The path has one saddle.", "over_the_free_gas_and_the_bare_film_eV": {"before the top": {"r²SCAN+rVV10": -0.16, "r²SCAN": -0.06, "rev-vdW-DF2": -0.19, "PBE0-D3(BJ)": -0.18}, "top": {"r²SCAN+rVV10": 2.09, "r²SCAN": 2.19, "rev-vdW-DF2": 2.1, "PBE0-D3(BJ)": 2.05}, "products": {"r²SCAN+rVV10": 0.22, "r²SCAN": 0.3, "rev-vdW-DF2": 0.3, "PBE0-D3(BJ)": 0.16}}, "barrier_eV": {"r²SCAN+rVV10": 2.25, "r²SCAN": 2.25, "rev-vdW-DF2": 2.29, "PBE0-D3(BJ)": 2.23}, "r²SCAN+rVV10": {"zero-point_energies_to_add_eV": {"before the top": 0.04, "top": 0.16, "products": 0.28}, "top's_imaginary_wavenumber_with_the_rest_of_the_film_held_per_cm": 1079, "bare_film": {"M's_neighbours_Å": "N 1.46, N 1.49, C 1.61", "X's_neighbours_Å": "B 1.61, Si 1.88, Si 1.88, Si 1.89", "angles_at_X_from_M_degrees": [102, 110, 132], "distances_Å": {"M–X": 1.61}, "Bader_charges": {"M": 2.17, "X": -2.74}, "gap_at_Γ_eV": {"r²SCAN+rVV10": 2.74, "PBE0-D3(BJ)": 4.3}}, "before the top": {"distances_Å": {"M–X": 1.61, "M–Y": 3.99, "Y–H": 0.75, "X–H": 4.33}, "Bader_charges": {"M": 2.17, "X": -2.75, "Y": 0.02, "H": -0.02}, "Y's_neighbours_Å": "H 0.75", "gap_at_Γ_eV": {"r²SCAN+rVV10": 2.73, "PBE0-D3(BJ)": 4.29}}, "top": {"distances_Å": {"M–X": 2.0, "M–Y": 1.37, "Y–H": 0.98, "X–H": 1.54}, "Bader_charges": {"M": 2.15, "X": -2.44, "Y": -0.32, "H": 0.04}, "other_bonds_changed": {"made": {"B(M)–H(H)": 1}}, "gap_at_Γ_eV": {"r²SCAN+rVV10": 2.71, "PBE0-D3(BJ)": 4.27}}, "products": {"distances_Å": {"M–X": 2.78, "M–Y": 1.2, "Y–H": 2.24, "X–H": 1.09}, "Bader_charges": {"M": 2.12, "X": -2.14, "Y": -0.64, "H": 0.02}, "Y's_neighbours_Å": "B 1.20", "gap_at_Γ_eV": {"r²SCAN+rVV10": 2.73, "PBE0-D3(BJ)": 4.3}}, "atoms_about_M_at_the_top_Å": "B(M) 0.00 0.00 0.00; H(H) 0.48 -0.11 1.24; H(Y) 1.06 -0.59 0.62; N 0.48 1.16 -0.79; N -0.81 -1.17 -0.41; C(X) -0.52 0.97 1.68; H -1.25 -1.04 -1.32; B 0.19 1.73 -2.11; Si 1.89 2.13 -0.43; Si -1.68 -2.41 0.48; Si -2.08 1.87 1.22; N 2.35 1.64 1.15; Si 1.01 1.89 2.25; Si -1.02 0.28 3.33; N -3.30 0.65 1.10; B -3.02 -0.57 1.80; B -0.02 -2.30 2.92; N -0.30 -1.19 3.76; N 0.66 3.53 2.19; N 1.22 1.38 3.84; N -2.65 2.77 2.66", "rates": {"25 °C": {"log10_prefactor_per_s": 8.9, "log10_rate_once_there_per_s": -29.1, "log10_rate_at_1_bar_per_s": -30.5, "its_range_over_the_methods": [-32.2, -29.8], "free_energy_of_reaction_eV": 0.81}, "400 °C": {"log10_prefactor_per_s": 9.2, "log10_rate_once_there_per_s": -7.6, "log10_rate_at_1_bar_per_s": -10.0, "its_range_over_the_methods": [-10.7, -9.6], "free_energy_of_reaction_eV": 1.31}, "900 °C": {"log10_prefactor_per_s": 9.2, "log10_rate_once_there_per_s": -0.5, "log10_rate_at_1_bar_per_s": -3.0, "its_range_over_the_methods": [-3.4, -2.8], "free_energy_of_reaction_eV": 1.99}}}}, {"cell": 3, "atoms_M_and_X": [31, 99], "chosen_for": "being typical", "outcome": "The path has one saddle. The barrier counts from another minimum of the molecule's, which lies 0.12 eV under the path's start.", "over_the_free_gas_and_the_bare_film_eV": {"before the top": {"r²SCAN+rVV10": 0.37, "r²SCAN": 0.49, "rev-vdW-DF2": 0.41, "PBE0-D3(BJ)": 0.28}, "top": {"r²SCAN+rVV10": 1.95, "r²SCAN": 2.06, "rev-vdW-DF2": 1.97, "PBE0-D3(BJ)": 1.84}, "products": {"r²SCAN+rVV10": 0.03, "r²SCAN": 0.12, "rev-vdW-DF2": 0.24, "PBE0-D3(BJ)": -0.12}}, "barrier_eV": {"r²SCAN+rVV10": 1.58, "r²SCAN": 1.57, "rev-vdW-DF2": 1.56, "PBE0-D3(BJ)": 1.56}, "r²SCAN+rVV10": {"zero-point_energies_to_add_eV": {"before the top": 0.17, "top": 0.17, "products": 0.3}, "top's_imaginary_wavenumber_with_the_rest_of_the_film_held_per_cm": 1123, "bare_film": {"M's_neighbours_Å": "N 1.44, N 1.47, C 1.57", "X's_neighbours_Å": "B 1.57, B 1.57, Si 1.83, Si 1.91", "angles_at_X_from_M_degrees": [108, 113, 114], "distances_Å": {"M–X": 1.57}, "Bader_charges": {"M": 2.14, "X": -2.72}, "gap_at_Γ_eV": {"r²SCAN+rVV10": 2.25, "PBE0-D3(BJ)": 3.82}}, "before the top": {"distances_Å": {"M–X": 1.57, "M–Y": 2.47, "Y–H": 0.75, "X–H": 3.14}, "Bader_charges": {"M": 2.14, "X": -2.71, "Y": -0.02, "H": -0.01}, "Y's_neighbours_Å": "H 0.75", "gap_at_Γ_eV": {"r²SCAN+rVV10": 2.28, "PBE0-D3(BJ)": 3.85}}, "top": {"distances_Å": {"M–X": 1.96, "M–Y": 1.29, "Y–H": 1.05, "X–H": 1.46}, "Bader_charges": {"M": 2.11, "X": -2.31, "Y": -0.39, "H": 0.01}, "other_bonds_changed": {"made": {"B(M)–H(H)": 1}}, "gap_at_Γ_eV": {"r²SCAN+rVV10": 2.84, "PBE0-D3(BJ)": 4.44}}, "products": {"distances_Å": {"M–X": 2.87, "M–Y": 1.19, "Y–H": 2.57, "X–H": 1.07}, "Bader_charges": {"M": 2.11, "X": -2.16, "Y": -0.63, "H": 0.03}, "Y's_neighbours_Å": "B 1.19", "gap_at_Γ_eV": {"r²SCAN+rVV10": 2.72, "PBE0-D3(BJ)": 4.3}}, "atoms_about_M_at_the_top_Å": "B(M) 0.00 0.00 0.00; H(H) -1.25 0.09 0.16; H(Y) -0.96 -0.76 -0.39; N 0.60 0.66 -1.15; N 0.83 -0.73 0.98; C(X) -1.11 1.30 0.95; B 1.51 0.42 1.59; B -0.14 1.21 -2.28; Si 1.83 1.76 -0.56; Si 1.58 -2.20 0.51; N 2.66 0.95 0.81; B -0.60 1.57 2.41; N 0.77 1.17 2.66; Si -2.87 0.78 0.95; Si -0.70 3.13 0.48; N 0.82 3.15 -0.34; N -3.41 -0.54 -0.03; H -2.08 -1.08 -2.54; N -0.99 -3.31 -1.59; N -3.16 0.10 2.52; N -3.86 2.01 0.29; N -2.10 3.85 -0.20; N -1.41 2.55 3.30", "rates": {"25 °C": {"log10_prefactor_per_s": 12.7, "log10_rate_once_there_per_s": -14.0, "log10_rate_at_1_bar_per_s": -28.2, "its_range_over_the_methods": [-30.1, -26.3], "free_energy_of_reaction_eV": 0.64}, "400 °C": {"log10_prefactor_per_s": 12.7, "log10_rate_once_there_per_s": 0.9, "log10_rate_at_1_bar_per_s": -8.9, "its_range_over_the_methods": [-9.7, -8.1], "free_energy_of_reaction_eV": 1.14}, "900 °C": {"log10_prefactor_per_s": 12.6, "log10_rate_once_there_per_s": 5.8, "log10_rate_at_1_bar_per_s": -2.4, "its_range_over_the_methods": [-2.8, -1.9], "free_energy_of_reaction_eV": 1.82}}}}, {"cell": 3, "atoms_M_and_X": [42, 100], "chosen_for": "a low top", "outcome": "The path has one saddle.", "over_the_free_gas_and_the_bare_film_eV": {"before the top": {"r²SCAN+rVV10": -0.16, "r²SCAN": -0.06, "rev-vdW-DF2": -0.19, "PBE0-D3(BJ)": -0.18}, "top": {"r²SCAN+rVV10": 0.6, "r²SCAN": 0.71, "rev-vdW-DF2": 0.65, "PBE0-D3(BJ)": 0.47}, "products": {"r²SCAN+rVV10": -1.12, "r²SCAN": -1.03, "rev-vdW-DF2": -0.93, "PBE0-D3(BJ)": -1.19}}, "barrier_eV": {"r²SCAN+rVV10": 0.76, "r²SCAN": 0.77, "rev-vdW-DF2": 0.84, "PBE0-D3(BJ)": 0.65}, "r²SCAN+rVV10": {"zero-point_energies_to_add_eV": {"before the top": 0.04, "top": 0.18, "products": 0.29}, "top's_imaginary_wavenumber_with_the_rest_of_the_film_held_per_cm": 933, "bare_film": {"M's_neighbours_Å": "N 1.46, C 1.64, C 1.72", "X's_neighbours_Å": "B 1.63, B 1.64, Si 1.90, Si 1.98", "angles_at_X_from_M_degrees": [91, 117, 121], "distances_Å": {"M–X": 1.64}, "Bader_charges": {"M": 1.93, "X": -2.56}, "gap_at_Γ_eV": {"r²SCAN+rVV10": 2.25, "PBE0-D3(BJ)": 3.82}}, "before the top": {"distances_Å": {"M–X": 1.64, "M–Y": 5.02, "Y–H": 0.75, "X–H": 5.34}, "Bader_charges": {"M": 1.92, "X": -2.56, "Y": -0.03, "H": 0.02}, "Y's_neighbours_Å": "H 0.75", "gap_at_Γ_eV": {"r²SCAN+rVV10": 2.25, "PBE0-D3(BJ)": 3.82}}, "top": {"distances_Å": {"M–X": 1.95, "M–Y": 1.31, "Y–H": 0.99, "X–H": 1.64}, "Bader_charges": {"M": 1.88, "X": -2.26, "Y": -0.36, "H": 0.09}, "other_bonds_changed": {"made": {"B(M)–H(H)": 1}}, "gap_at_Γ_eV": {"r²SCAN+rVV10": 2.23, "PBE0-D3(BJ)": 3.81}}, "products": {"distances_Å": {"M–X": 2.87, "M–Y": 1.2, "Y–H": 2.09, "X–H": 1.1}, "Bader_charges": {"M": 1.98, "X": -2.04, "Y": -0.63, "H": 0.02}, "Y's_neighbours_Å": "B 1.20", "gap_at_Γ_eV": {"r²SCAN+rVV10": 2.17, "PBE0-D3(BJ)": 3.75}}, "atoms_about_M_at_the_top_Å": "B(M) 0.00 0.00 0.00; H(Y) 0.64 0.70 0.90; H(H) 0.67 -0.27 1.10; N -1.46 0.19 0.13; C 0.77 0.34 -1.48; C(X) 0.28 -1.81 0.67; B 1.57 -0.98 -1.40; Si -2.08 -0.30 -1.40; N -1.10 -1.75 -1.63; B -0.60 -2.52 -0.49; B 1.80 1.55 -1.35; B -0.25 0.30 -2.72; Si -2.50 -0.10 1.40; N 2.66 -1.08 -0.44; N 2.57 1.64 -0.16; Si -0.38 -2.16 2.42; Si 2.14 -2.43 0.53; N -1.65 -0.92 2.78; N 2.82 -0.08 2.18; Si 3.60 0.60 0.74; B 2.23 0.83 3.17; N -0.52 -3.94 -0.80; N 1.11 -2.58 3.33; N 2.06 -4.06 -0.04", "rates": {"25 °C": {"log10_prefactor_per_s": 8.7, "log10_rate_once_there_per_s": -4.2, "log10_rate_at_1_bar_per_s": -5.6, "its_range_over_the_methods": [-7.4, -3.5], "free_energy_of_reaction_eV": -0.52}, "400 °C": {"log10_prefactor_per_s": 9.1, "log10_rate_once_there_per_s": 3.4, "log10_rate_at_1_bar_per_s": 1.1, "its_range_over_the_methods": [0.2, 2.0], "free_energy_of_reaction_eV": -0.02}, "900 °C": {"log10_prefactor_per_s": 9.1, "log10_rate_once_there_per_s": 5.8, "log10_rate_at_1_bar_per_s": 3.3, "its_range_over_the_methods": [2.8, 3.8], "free_energy_of_reaction_eV": 0.67}}}}, {"cell": 3, "atoms_M_and_X": [42, 101], "chosen_for": "a low top", "outcome": "The path has one saddle.", "over_the_free_gas_and_the_bare_film_eV": {"before the top": {"r²SCAN+rVV10": -0.16, "r²SCAN": -0.06, "rev-vdW-DF2": -0.18, "PBE0-D3(BJ)": -0.18}, "top": {"r²SCAN+rVV10": 0.45, "r²SCAN": 0.55, "rev-vdW-DF2": 0.54, "PBE0-D3(BJ)": 0.3}, "products": {"r²SCAN+rVV10": -0.96, "r²SCAN": -0.89, "rev-vdW-DF2": -0.67, "PBE0-D3(BJ)": -1.09}}, "barrier_eV": {"r²SCAN+rVV10": 0.61, "r²SCAN": 0.6, "rev-vdW-DF2": 0.73, "PBE0-D3(BJ)": 0.47}, "r²SCAN+rVV10": {"zero-point_energies_to_add_eV": {"before the top": 0.04, "top": 0.18, "products": 0.28}, "top's_imaginary_wavenumber_with_the_rest_of_the_film_held_per_cm": 718, "bare_film": {"M's_neighbours_Å": "N 1.46, C 1.64, C 1.72", "X's_neighbours_Å": "B 1.54, B 1.60, B 1.61, B 1.72", "angles_at_X_from_M_degrees": [87, 109, 119], "distances_Å": {"M–X": 1.72}, "Bader_charges": {"M": 1.93, "X": -2.48}, "gap_at_Γ_eV": {"r²SCAN+rVV10": 2.25, "PBE0-D3(BJ)": 3.82}}, "before the top": {"distances_Å": {"M–X": 1.72, "M–Y": 4.62, "Y–H": 0.75, "X–H": 5.83}, "Bader_charges": {"M": 1.93, "X": -2.48, "Y": 0.02, "H": -0.03}, "Y's_neighbours_Å": "H 0.75", "gap_at_Γ_eV": {"r²SCAN+rVV10": 2.25, "PBE0-D3(BJ)": 3.82}}, "top": {"distances_Å": {"M–X": 2.13, "M–Y": 1.32, "Y–H": 0.95, "X–H": 1.71}, "Bader_charges": {"M": 1.94, "X": -2.24, "Y": -0.36, "H": 0.09}, "other_bonds_changed": {"made": {"B(M)–H(H)": 1}}, "gap_at_Γ_eV": {"r²SCAN+rVV10": 2.23, "PBE0-D3(BJ)": 3.81}}, "products": {"distances_Å": {"M–X": 2.85, "M–Y": 1.19, "Y–H": 2.09, "X–H": 1.11}, "Bader_charges": {"M": 2.03, "X": -2.0, "Y": -0.63, "H": 0.03}, "Y's_neighbours_Å": "B 1.19", "gap_at_Γ_eV": {"r²SCAN+rVV10": 2.16, "PBE0-D3(BJ)": 3.76}}, "atoms_about_M_at_the_top_Å": "B(M) 0.00 0.00 0.00; H(Y) 0.69 0.84 0.76; H(H) 0.85 1.01 -0.16; N -1.41 0.41 -0.08; C 0.28 -1.54 0.42; C(X) 0.90 0.63 -1.83; B 1.63 -0.71 -1.68; B -0.57 -2.30 -0.74; Si -2.01 -0.04 -1.63; N -1.05 -1.50 -1.87; Si -2.48 0.15 1.18; Si -0.34 -1.89 2.18; N 2.70 -0.81 -0.69; B -0.18 0.58 -2.99; B 1.90 1.84 -1.65; B -0.03 -1.50 -2.87; N 2.63 1.92 -0.42; N -1.49 1.15 -2.73; N 2.88 0.20 1.94; C 1.39 -2.08 -2.58; Si 3.65 0.87 0.50; B 2.29 1.10 2.93; N -0.09 -0.48 -3.97; N 2.19 2.86 -2.67", "rates": {"25 °C": {"log10_prefactor_per_s": 8.6, "log10_rate_once_there_per_s": -1.6, "log10_rate_at_1_bar_per_s": -3.0, "its_range_over_the_methods": [-4.7, -0.5], "free_energy_of_reaction_eV": -0.37}, "400 °C": {"log10_prefactor_per_s": 9.1, "log10_rate_once_there_per_s": 4.5, "log10_rate_at_1_bar_per_s": 2.2, "its_range_over_the_methods": [1.5, 3.3], "free_energy_of_reaction_eV": 0.13}, "900 °C": {"log10_prefactor_per_s": 9.0, "log10_rate_once_there_per_s": 6.4, "log10_rate_at_1_bar_per_s": 4.0, "its_range_over_the_methods": [3.5, 4.6], "free_energy_of_reaction_eV": 0.82}}}}], "run_times": ["r²SCAN+rVV10 relaxation of the film alone, in VASP, 3 runs (124 atoms): 231 to 258 s each on 16 vCPUs (AMD EPYC, Intel Xeon).", "a search for the reaction's paths with the learned potential PET-MAD and D3(BJ), 3 runs (126 atoms): 2,986 to 6,075 s each on 8 vCPUs (AMD EPYC).", "r²SCAN+rVV10 search for the saddle and its two sides, in VASP, with the learned potential PET-MAD choosing the steps, 6 runs (126 atoms): 1,232 to 2,585 s each on 16 vCPUs (AMD EPYC, Intel Xeon).", "r²SCAN+rVV10 relaxation of the products, in VASP, with the learned potential PET-MAD choosing the steps, 6 runs (126 atoms): 188 to 487 s each on 16 vCPUs (AMD EPYC).", "single points in r²SCAN+rVV10, then rev-vdW-DF2, then r²SCAN, then PBE0-D3(BJ), in VASP, 22 runs (2 to 126 atoms): 162 to 1,540 s each on 16 vCPUs (AMD EPYC, Intel Xeon).", "r²SCAN+rVV10 vibrations of the reacting atoms, by finite differences, in VASP, 24 runs (124 to 126 atoms): 470 to 1,850 s each on 16 vCPUs (AMD EPYC, Intel Xeon).", "r²SCAN+rVV10 single points with no spin, opposed spins and as a triplet, in VASP, 12 runs (126 atoms): 386 to 738 s each on 16 vCPUs (AMD EPYC, Intel Xeon).", "r²SCAN+rVV10 relaxation of the film once the gas is taken out, in VASP, with the learned potential PET-MAD choosing the steps, 6 runs (124 atoms): 120 to 175 s each on 16 vCPUs (AMD EPYC, Intel Xeon).", "r²SCAN+rVV10 relaxation and vibrations of the free gas, in VASP (2 atoms): 198 s on 16 vCPUs (AMD EPYC)."]}